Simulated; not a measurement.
{"formula": "KCm(NH2)4", "space_group": "C2/c", "property": "electric field gradients and quadrupole couplings", "method": {"name": "r²SCAN", "program": "dft", "known_error": "In our tests on 74 crystals, none a known magnet or with a U, 83 quadrupole couplings lay typically 10% from the measured ones, but small ones can be far off, and in four salts with nearly degenerate d orbitals Fe's Mössbauer splittings were mostly 1.6 to 3 times too large."}, "notes": ["The gradients are for atoms at rest. Vzz is the tensor's principal value of largest size. A coupling is the size of eQVzz/h, for the isotope's tabulated quadrupole moment Q (Stone, IAEA, INDC(NDS)-0833, 2021). A site's number counts its element's sites in the structure's order.", "Spin–orbit coupling is left out, which can move the gradients at and beside Cm. In our tests it moved some heavy elements' by next to nothing, and Bi's in Bi₂Se₃ by over half.", "The gradients are those of the magnetic state, whose order, uneven filling of the orbitals or slight distortion can give a site a gradient or an asymmetry that the structure's symmetry forbids. Where it makes a site's atoms differ, the largest is given. An NQR line leaves out the hyperfine field of that order, which would split it.", "Our tests had no ²H, and no ¹⁴N in a molecule. Where water or a CH₃, NH₃ or NH₄ group turns, a measured coupling is an average, and can be far smaller.", "The remaining notes are on the crystal's structure and ground state.", "Nearly all the compounds of Cm from which the hull is built are copies of like elements' compounds, so a missing competing phase is likelier than usual.", "The gap in r²SCAN is typically 20 to 30% too narrow, by our tests.", "With spin–orbit coupling a gap in r²SCAN is usually too narrow, so it needn't be nearer the real one than the gap without.", "r²SCAN can choose the wrong magnetic order, or give one to a crystal that really has none."], "caution": "Some of these results are doubtful; see the notes after them.", "structure": {"cell": {"a": 7.331, "b": 16.832, "c": 6.042, "beta": 120.74}, "sites": [["K", "4e", 0, 0.1941, 0.25], ["Cm", "4e", 0, 0.431, 0.25], ["N", "8f", 0.2163, 0.3311, 0.2061], ["N", "8f", 0.2195, 0.453, 0.718], ["H", "8f", 0.1317, 0.0234, 0.1982], ["H", "8f", 0.1358, 0.1533, 0.755], ["H", "8f", 0.1537, 0.3034, 0.0317], ["H", "8f", 0.2211, 0.4166, 0.8543]], "relaxed_in": "r²SCAN", "starting_structure": "a guess, made by putting other elements into another crystal's structure, with its cell estimated from like compounds, by learned potentials and a fit to DFT's volumes"}, "values": {"sites": {"K": {"Vzz_1e21_V_per_m2": 1.85, "asymmetry": 0.56, "isotope": "39K", "quadrupole_coupling_size_MHz": 2.69, "highest_NQR_line_MHz": 1.41}, "Cm": {"Vzz_1e21_V_per_m2": null}, "N1": {"Vzz_1e21_V_per_m2": -7.31, "asymmetry": 0.81, "Vzz_axis": "at 90° to the line to its nearest atom, an H", "isotope": "14N", "quadrupole_coupling_size_MHz": 3.61, "highest_NQR_line_MHz": 3.44}, "N2": {"Vzz_1e21_V_per_m2": -6.48, "asymmetry": 0.89, "Vzz_axis": "at 88° to the line to its nearest atom, an H", "isotope": "14N", "quadrupole_coupling_size_MHz": 3.2, "highest_NQR_line_MHz": 3.11}, "H1": {"Vzz_1e21_V_per_m2": 3.84, "asymmetry": 0.1, "isotope": "2H", "quadrupole_coupling_size_MHz": 0.265, "highest_NQR_line_MHz": 0.205}, "H2": {"Vzz_1e21_V_per_m2": 3.9, "asymmetry": 0.13, "isotope": "2H", "quadrupole_coupling_size_MHz": 0.27, "highest_NQR_line_MHz": 0.211}, "H3": {"Vzz_1e21_V_per_m2": 3.77, "asymmetry": 0.13, "isotope": "2H", "quadrupole_coupling_size_MHz": 0.26, "highest_NQR_line_MHz": 0.204}, "H4": {"Vzz_1e21_V_per_m2": 3.63, "asymmetry": 0.1, "isotope": "2H", "quadrupole_coupling_size_MHz": 0.251, "highest_NQR_line_MHz": 0.195}}}, "ground_state": {"method": "r²SCAN", "program": "dft", "energy_above_hull_meV_per_atom": 0, "magnetic_order": "antiferromagnetic"}, "notes_on_the_results": {"notes": ["In 10²¹ V/m², Vzz comes out as −12.7 (asymmetry 0.83) at Cm. That isn't given as a value, since the f shell may be partly filled, and this calculation can't be relied on for which of its orbitals are filled.", "By Löwdin's projections, N1's p orbital along the axis of Vzz holds 1.76 electrons, and the two across it 1.37 each on average; N2's p orbital along the axis of Vzz holds 1.71 electrons, and the two across it 1.36 each on average. These counts move charge from anions to cations, so they compare only between sites with like neighbours, and to about 0.03 electron. In our tests such counts followed large changes of a gradient, but not always those of about 10%.", "Where the asymmetry is near 1, Vzz's sign and axis say little."]}, "run_times": {"this_property": ["r²SCAN single point with electric field gradients (28 atoms, 120 k-points, spin-polarised): 58 s on 16 vCPUs (Intel Xeon).", "r²SCAN single point (28 atoms, 120 k-points, spin-polarised): 23 s on 16 vCPUs (AMD EPYC).", "Together these used 22 vCPU-minutes."]}}